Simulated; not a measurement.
{"formula": "C9H10NO12Tb", "space_group": "P-1", "property": "effective masses", "method": {"name": "r²SCAN+rVV10 without spin–orbit coupling or phonons, as the bare bands' conductivity masses, averaged over each edge's carriers at 300 K", "program": "Our DFT code and BoltzTraP2 26.3.1"}, "notes": ["A carrier's mass is the harmonic mean over directions.", "The distance to the next band is the least at one k-point, among the states within 0.1 eV of the edge.", "A density-of-states mass gives the effective density of states at 300 K, and can lie under the conductivity mass where a band isn't parabolic.", "Real 4f levels, which are left out, can lie within the gap, and then take the place of a band edge.", "Values are capped at 50 mₑ. A heavier mass is only rough, and the interpolation's noise can make it far too light.", "Coordinates of k are in the reciprocal axes of the conventional cell.", "The remaining notes are on the crystal's structure and ground state.", "Tb is calculated as trivalent, with its 4f electrons held in the core, so their moment and levels are left out. Its PAW file is pslibrary's, regenerated with an added f projector that was set by agreement with VASP.", "Tb's filled 4f level can really lie above the anions' bands, and narrow the gap greatly.", "The gap in r²SCAN+rVV10 is usually too narrow, unless a real 4f level lies inside it."], "caution": "Some of these results are doubtful; see the notes after them.", "structure": {"cell": {"a": 8.632, "b": 8.814, "c": 9.268, "alpha": 77.37, "beta": 81.16, "gamma": 70.31}, "sites": [["N", "2i", 0.0669, 0.2296, 0.4582], ["H", "2i", 0.2028, 0.6148, 0.0032], ["H", "2i", 0.178, 0.9822, 0.9205], ["H", "2i", 0.2205, 1.0382, 0.0574], ["H", "2i", 0.2439, 0.4666, 0.8322], ["H", "2i", 0.372, 0.6745, 0.3458], ["H", "2i", 0.407, 0.3254, 0.0095], ["H", "2i", 0.3572, 0.5771, 0.8141], ["H", "2i", 0.401, 0.0713, 0.8387], ["H", "2i", 0.4326, 0.1671, 0.6793], ["H", "2i", 0.4431, 0.8433, 0.9626], ["Tb", "2i", 0.354, 0.165, 0.3301], ["C", "2i", 0.009, 0.1154, 0.2699], ["C", "2i", 0.0313, 0.299, 0.5776], ["C", "2i", 0.049, 0.8053, 0.595], ["C", "2i", 0.1254, 0.6658, 0.3467], ["C", "2i", 0.1663, 0.5844, 0.2139], ["C", "2i", 0.1714, 0.3354, 0.6248], ["C", "2i", 0.2102, 0.7712, 0.5285], ["C", "2i", 0.2482, 0.7011, 0.4014], ["C", "2i", 0.3431, 0.8086, 0.587], ["O", "2i", 0.0898, 0.927, 0.7821], ["O", "2i", 0.1427, 0.4014, 0.7354], ["O", "2i", 0.1552, 0.6824, 0.0873], ["O", "2i", 0.1601, 0.0985, 0.2234], ["O", "2i", 0.219, 0.4344, 0.2286], ["O", "2i", 0.2652, 1.0016, 0.962], ["O", "2i", 0.3023, 0.51, 0.8897], ["O", "2i", 0.3085, 0.2931, 0.5464], ["O", "2i", 0.3729, 0.9412, 0.5316], ["O", "2i", 0.4326, 0.7027, 0.6797], ["O", "2i", 0.4473, 0.2213, 0.0769], ["O", "2i", 0.4885, 0.0799, 0.7574]], "relaxed_in": "r²SCAN+rVV10", "starting_structure": "a measured one from the Crystallography Open Database"}, "values": {"electron_mass_mₑ": 8.1, "electron_masses_by_direction_mₑ": {"along b": 2.8, "at 6° from the normal to the bc plane": "over 50", "normal to the ab plane": "over 50"}, "electron_mass_within_layers_mₑ": 5.4, "electron_density_of_states_mass_mₑ": 10, "effective_density_of_conduction_states_at_300_K_per_cm3": 8.1e+20, "conduction_bottom_at": "zone-boundary point k = (0, 0.5, 0)", "distance_to_the_next_conduction_band_eV": 0.1, "hole_mass_mₑ": "over 50", "hole_masses_by_direction_mₑ": {"at 19° from c": 34, "at 15° from a": "over 50", "at 20° from the normal to the ac plane": "over 50"}, "hole_mass_within_layers_mₑ": "over 50", "hole_density_of_states_mass_mₑ": 22, "effective_density_of_valence_states_at_300_K_per_cm3": 2.6e+21, "valence_top_at": "zone-boundary point k = (0, 0.5, 0.5)", "distance_to_the_next_valence_band_eV": 0.0}, "ground_state": {"method": "r²SCAN+rVV10", "program": "our DFT code", "energy_above_hull_meV_per_atom": 101, "magnetic_order_without_4f_moments": "none"}, "notes_on_the_results": {"notes": ["The conduction band comes within 0.02 eV of its bottom at the zone-boundary point k = (0, 0.5, 0.5) too.", "Electrons, whose edge lies at the zone-boundary point k = (0, 0.5, 0): 2.78 mₑ along b, 92 at 6° from the normal to the bc plane and 2400 normal to the ab plane, with a harmonic mean of 8.09. Within the layers the mass runs from 2.78 mₑ along b to 92 at 5° from the normal to the bc plane, with a harmonic mean of 5.40, or 5.27 with the heavier counted as 50. Their band comes within 0.02 eV of that edge at the zone-boundary point k = (0, 0.5, 0.5), where the gap counts as direct. Their density-of-states mass, with all bands and valleys, is 10.1 mₑ. At the edge's own wavevector, the next band lies 0.20 eV higher. Among the states within 0.1 eV of the edge, that vertical distance falls to about 0.10 eV.", "Holes, whose edge lies at the zone-boundary point k = (0, 0.5, 0.5): 34.4 mₑ at 19° from c, 92 at 15° from a and 200 at 20° from the normal to the ac plane, with a harmonic mean of 67. Within the layers the mass runs from 74 mₑ at 6° from [110] to 120 at 8° from [1−10], with a harmonic mean of 91. Their density-of-states mass, with all bands and valleys, is 22.0 mₑ. At the edge's own wavevector, the next band lies 0.07 eV lower. Among the states within 0.1 eV of the edge, that vertical distance falls to zero.", "HSE06 puts the valence top at zone-boundary point k = (0, 0, 0.5), so the holes' masses may differ from these."], "on_the_method": {"known_error": "We have no test on bands as narrow as its electrons' and holes', whose masses depend strongly on the functional, and whose real carriers often hop as small polarons."}}, "run_times": {"this_property": ["Our DFT code, r²SCAN+rVV10 single point with band energies, 5 runs (66 atoms, 18 k-points): from 11 s (bands at 1 k-point) to 85 s (bands at 320 k-points) on 16 vCPUs (AMD EPYC), summing to 4.7 min.", "BoltzTraP2, band interpolation and Boltzmann transport (66 atoms, 10 bands, 316 irreducible k-points): 3 s on 4 vCPUs (AMD EPYC).", "Together these used 76 vCPU-minutes."]}}